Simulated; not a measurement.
{"material": "amorphous Si₅₁Al₃₈P₁₁ oxide", "nominal_atomic_percent": {"Al": 13.26, "O": 65.1, "P": 3.84, "Si": 17.8}, "how_its_cells_were_made": "The learned potential PET-MAD-S 1.6 cooled 6 melts of about 101 atoms (starting temperature 4100 to 4500 K) at 90 to 98 K/ps, with its pressure corrected to DFT's, to 45% of their starting temperature, and then to 300 K in a few ps. VASP, in r²SCAN+rVV10 without spin, then relaxed each glass's atoms and volume at 0 K. Springs kept the hot anions from pairing. So fast a quench leaves more disorder than a real glass has, and the composition may really crystallise or unmix.", "cells": 6, "density": {"method": "The volume that VASP's r²SCAN+rVV10 gave after the learned potential's quench.", "known_error": "It was 4% from the measured density (root mean square) in 45 oxide glasses and dense films.", "g_per_cm3": 2.53}, "thermal_conductivity": {"method": "Calculated by the harmonic theory of Allen and Feldman, in r²SCAN+rVV10 without spin, by our plane-wave PAW DFT code. That relaxed each cell's atoms again at its volume, to 0.003 eV/Å, and found its force constants by perturbation theory, at 500 eV and Γ. They were interpolated to 4×4×4 wavevectors, with the long-ranged forces of the Born charges. A mode's diffusivity sums its couplings to the others by the heat flux, and we gave that sum's delta function a Gaussian's standard deviation of 1.5 to 1.6 meV, which is four spacings of the lower half of the modes. The modes have Bose–Einstein statistics, and the structure is frozen at every temperature. Anharmonicity, the long free paths of sound waves, any electrons' heat and a film's interfaces are left out.", "known_error": "It usually reads low, and it failed its check on films. For about 55 bulk oxide glasses at room temperature, it gave a median 0.8 of the measured value, and 0.65 to 1.1 for eight in ten. About a quarter of those were measured as diffusivities, which we multiplied by our own heat capacities. For 19 oxide and nitride films the median was 0.8 too, but that range was 0.5 to 1.6, and it predicted the changes between one laboratory's films no better than assuming none. In–Zn and In–Ga–Zn oxides read 0.45 to 0.75, and no oxide of Hf or Zr could be checked. Other temperatures are nearly unchecked, and the cold values can be much lower still, as Si₃N₄'s was at 100 K.", "numerical_tests": "In tests on three to fourteen oxide cells each, other k-points, a higher cutoff or HSE06 moved the value at 300 K by under 2%. Twice the atoms moved Al₂O₃'s by 2%, and SiO₂'s by −1 ± 8%. VASP's force constants, with our own sum, agreed within 3% in two cells.", "at_300_k_w_per_m_k": 0.959, "its_standard_error_over_the_cells": 0.01, "by_cell_at_300_k_w_per_m_k": {"1": 0.949, "2": 0.972, "3": 0.917, "4": 1.0, "5": 0.972, "6": 0.942}, "thermal_diffusivity_at_300_k_mm2_per_s": 0.505, "by_temperature_w_per_m_k": {"100 K": 0.456, "150 K": 0.648, "200 K": 0.785, "250 K": 0.885, "300 K": 0.959, "400 K": 1.06, "500 K": 1.12, "600 K": 1.16}}, "minimum_thermal_conductivity": {"method": "Cahill and Pohl's formula, for comparison, with the speeds of sound from Voigt's averages of VASP's r²SCAN+rVV10 elastic constants. For those a learned potential proposed how the ions follow a strain.", "known_error": "For about 75 oxides and nitrides, the value at 300 K was a median 1.0 times the measured one, and 0.7 to 1.6 for eight in ten. Such cells' Young's moduli average about a fifth under the measured ones, so the speeds are probably a tenth low.", "longitudinal_and_transverse_speeds_km_per_s": [6.38, 3.71], "at_300_k_w_per_m_k": 1.2, "at_high_temperature_w_per_m_k": 1.4}, "thermodynamics": {"method": "Our harmonic sums over the same r²SCAN+rVV10 modes of our DFT code, at constant volume.", "known_error": "They weren't checked against measurements. They leave out anharmonicity, expansion, the glass transition and the configurational entropy.", "heat_capacity_j_per_g_k": {"100 K": 0.257, "150 K": 0.414, "200 K": 0.547, "250 K": 0.659, "300 K": 0.751, "400 K": 0.889, "500 K": 0.981, "600 K": 1.04}, "vibrational_entropy_at_300_k_j_per_k_and_mole_of_atoms": 14.0, "zero_point_energy_mev_per_atom": 101.0}, "vibrations": {"method": "Our sums over the same harmonic r²SCAN+rVV10 modes and Allen–Feldman diffusivities of our DFT code, with the cells pooled. A participation ratio is 1 where all atoms share a mode's energy equally.", "known_error": "They weren't checked against measurements. In four cells of various glasses, VASP's wavenumbers agreed within about 5 cm⁻¹ (root mean square). So small a cell describes the lowest band poorly, and overstates a localised mode's participation ratio.", "columns": ["per cent of the modes", "their mean diffusivity in mm²/s", "per cent of the conductivity at 300 K", "their mean participation ratio at Γ", "per cent of the infrared intensity at Γ, by the Born charges of every cell"], "by_wavenumber_per_cm": {"0 to 100": [5.0, 0.966, 15.7, 0.46, 0.1], "100 to 200": [11.9, 0.721, 26.7, 0.49, 0.7], "200 to 300": [12.5, 0.581, 21.1, 0.47, 2.4], "300 to 400": [13.2, 0.449, 15.5, 0.46, 5.4], "400 to 500": [11.7, 0.343, 9.0, 0.44, 10.4], "500 to 600": [7.5, 0.305, 4.3, 0.38, 6.3], "600 to 700": [6.8, 0.309, 3.2, 0.33, 6.4], "700 to 800": [7.7, 0.236, 2.2, 0.29, 8.3], "800 to 900": [4.9, 0.144, 0.7, 0.17, 8.6], "900 to 1000": [2.9, 0.066, 0.1, 0.07, 7.2], "1000 to 1100": [6.7, 0.168, 0.6, 0.15, 23.4], "1100 to 1200": [6.9, 0.236, 0.7, 0.18, 15.6], "1200 to 1300": [2.3, 0.22, 0.2, 0.09, 4.9], "1300 to 1400": [0.1, 0.068, 0.0, 0.02, 0.2]}}, "dielectric_response": {"method": "Perturbation theory in r²SCAN+rVV10 by our DFT code, on a shifted 2×2×2 mesh, with the ions' part from the harmonic modes at Γ. One soft mode can dominate that part in a cell, so these are medians over every cell.", "known_error": "These weren't themselves checked against measurements. In 356 oxide cells both constants were a median 2% above those of a method in VASP, whose static constant erred by about 25% against measured oxides. That one was 1.6 to 1.8 times too high for five of nine films with much La or Zr, and only 0.4 to 0.6 of the four highest measured constants, those of Nb₂O₅, SrTa₂O₆, LaLuO₃ and a bismuth borate.", "electronic_dielectric_constant": 2.35, "static_dielectric_constant": 5.04, "mean_born_charges_e": {"Al": 2.75, "O": -1.65, "P": 3.55, "Si": 3.19}}, "run_times": ["r²SCAN+rVV10 relaxation, perturbation theory with a field and Allen–Feldman sums in our DFT code, 6 runs (97 to 103 atoms): 343 to 514 s each on 16 vCPUs (AMD EPYC)."]}